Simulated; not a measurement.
{"formula": "MgCdSeS", "space_group": "R3m", "property": "Raman spectrum", "method": {"name": "harmonic modes at Γ, from force constants by displacements in r²SCAN+rVV10, and Born charges and Raman tensors by perturbation theory in r²SCAN, with Placzek's formula for a powder's areas at 532 nm and 300 K, off resonance", "program": "The DFT code, with our own scripts for the modes, their symmetries and their areas", "known_error": "In our tests on 40 insulators, half of 110 measured Raman lines were met within 1.4%, and nine in ten within 7%; the line of largest area was the one that is measured strongest in 8 of 10 crystals (whose spectra we took from memory), and no efficiency was set against a measured one."}, "notes": ["Strongest means of largest area. Widths aren't calculated, and a narrow line may stand taller.", "Only a few kinds of bond are examined in naming a mode's motion, so it may also stretch others.", "Stability away from Γ wasn't calculated.", "The remaining notes are on the crystal's structure and ground state.", "The gap in r²SCAN+rVV10 is typically 20 to 30% too narrow, by our tests."], "caution": "Some of these results are doubtful; see the notes after them.", "structure": {"cell": {"a": 4.15, "c": 20.441}, "sites": [["Mg", "3a", 0, 0, 0], ["Cd", "3a", 0, 0, 0.4907], ["Se", "3a", 0, 0, 0.8745], ["S", "3a", 0, 0, 0.3667]], "relaxed_in": "r²SCAN+rVV10", "starting_structure": "a calculated one from the Alexandria database"}, "values": {"lines_allowed_by_symmetry": 6, "strongest_line_cm-1": 55, "strongest_line_percent_of_area": 70, "strongest_line_efficiency_1e-9_per_cm_per_sr": 430, "total_efficiency_1e-9_per_cm_per_sr": 610, "lines": [{"frequency_cm-1": 55, "symmetry": "E", "area_percent_of_strongest": 100, "kinetic_energy_and_motion": "S 42%, Mg 34%, Cd 17%"}, {"frequency_cm-1": 163, "symmetry": "A1", "area_percent_of_strongest": 20, "kinetic_energy_and_motion": "Se 50%, Cd 46%"}, {"frequency_cm-1": 180, "symmetry": "E", "area_percent_of_strongest": 3, "kinetic_energy_and_motion": "Se 62%, Cd 38%"}, {"frequency_cm-1": 263, "symmetry": "A1", "area_percent_of_strongest": 10, "kinetic_energy_and_motion": "S 75%; stretches Cd–S"}, {"frequency_cm-1": 286, "symmetry": "A1", "area_percent_of_strongest": 8, "kinetic_energy_and_motion": "Mg 80%"}, {"frequency_cm-1": 313, "symmetry": "E", "area_percent_of_strongest": 1, "kinetic_energy_and_motion": "Mg 56%, S 44%; stretches Mg–S"}], "optical_modes_by_where_symmetry_allows_them": {"Raman and infrared": "3A1 + 3E"}, "mean_electronic_permittivity": 4.93}, "ground_state": {"method": "r²SCAN+rVV10", "program": "dft", "energy_above_hull_meV_per_atom": 68, "magnetic_order": "none"}, "notes_on_the_results": {"notes": ["With a least direct gap of only 1.86 eV in r²SCAN+rVV10, the Raman strengths are rough, and in our test a gap of 1.2 eV gave ZnO the wrong strongest line. They grow fast as a gap narrows, so any error in the gap shows in them, and a laser of 2.33 eV that is near the real gap, or above it, gives other strengths, by resonance.", "Polar modes are given at their transverse frequencies, with only the Raman area that is scattered within about 15 cm⁻¹ of those. Their longitudinal and oblique waves scatter at other frequencies, up to 356 cm⁻¹, and are left out of the lines, the total and the shares."]}, "run_times": {"this_property": ["r²SCAN+rVV10 finite-difference Γ-point phonons with their ground state (4 atoms, 196 k-points): 27 s on 16 vCPUs (AMD EPYC).", "r²SCAN DFPT permittivity and Born charges with their ground state (4 atoms, 196 k-points, further k-points of its own for the field's response): 42 s on 4 vCPUs (AMD EPYC).", "r²SCAN DFPT Raman tensors and χ⁽²⁾ with their ground state (4 atoms, 6×6×6 k-mesh, 12×12×12 k-mesh for the density and further k-points of its own for the field's response): 2.2 min on 16 vCPUs (AMD EPYC).", "Together these used 45 vCPU-minutes."]}}